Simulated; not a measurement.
{"formula": "Tm4O4(BO3)Cl", "space_group": "P2_1/c", "property": "point defect", "of": {"defect": "Cl on O's site", "site": ["O", "4e", 0.1809, 0.1176, 0.2825]}, "method": {"name": "DD-RSH-CAM supercell at one k-point, with the atoms held where r²SCAN left them after a search in PBEsol, and corrected for its size", "program": "VASP 6.6.1, with our DFT code for the band gap and the permittivities, and pydefect 0.10.1 for the correction"}, "notes": ["Only the nearest neighbours are listed, so longer bonds may be left out.", "The remaining notes are on the crystal's structure and ground state.", "Tm is calculated as trivalent, with its 4f electrons held in the core, so their moment and levels are left out. Its PAW file is pslibrary's, regenerated with an added f projector that was set by agreement with VASP.", "Tm's empty 4f level may really lie below the conduction band, and narrow the gap.", "The gap in r²SCAN is usually too narrow, unless a real 4f level lies inside it."], "structure": {"cell": {"a": 8.403, "b": 7.875, "c": 11.953, "beta": 118.92}, "sites": [["Tm", "4e", 0.0677, 0.1403, 0.4184], ["Tm", "4e", 0.0722, 0.6169, 0.4067], ["Tm", "4e", 0.295, 0.1239, 0.7768], ["Tm", "4e", 0.3178, 0.6147, 0.7778], ["B", "4e", 0.3701, 0.1317, 0.0859], ["O", "4e", 0.04, 0.1226, 0.5971], ["O", "4e", 0.0765, 0.6205, 0.5928], ["O", "4e", 0.1809, 0.1176, 0.2825], ["O", "4e", 0.1874, 0.6374, 0.2716], ["O", "4e", 0.2705, 0.1091, 0.9559], ["O", "4e", 0.3869, 0.2072, 0.6334], ["O", "4e", 0.4415, 0.5022, 0.6674], ["Cl", "4e", 0.3802, 0.6552, 0.0293]], "relaxed_in": "r²SCAN", "starting_structure": "a calculated one from the Materials Project"}, "values": {"host_band_gap_eV": 8.08, "stable_charges": [1, 0, -1], "transition_levels": [{"charges": "+1/0", "above_valence_band_eV": 6.71, "below_conduction_band_eV": 1.37}, {"charges": "0/-1", "above_valence_band_eV": 6.85, "below_conduction_band_eV": 1.23}]}, "ground_state": {"method": "r²SCAN", "program": "our DFT code", "energy_above_hull_meV_per_atom": 2, "magnetic_order_without_4f_moments": "none"}, "notes_on_the_results": {"notes": ["Charges from +1 to −1 were calculated, in a supercell of 104 atoms whose images lie 11.5 Å apart. There, at one mean-value k-point, away from Γ, VASP relaxed 13 defect structures with PBEsol, and then, with r²SCAN, the best at each charge that the defect held. A relaxation stops, often at its first step in the second functional, once it is predicted to gain under 4 meV more in the first or 8 meV in the second, and that gain is counted. One that runs out of steps may have up to 50 meV left. The size correction (after Kumagai and Oba) uses a static permittivity of 9.2 to 12.7 by axis. Of three sites it is on the one that is lowest at a charge of +1, by 0.39 and 1.28 eV in PBEsol. Its other charges were started only there, and on another site its levels may differ. Of the seven sites that O has, only three were calculated.", "VASP then ran DD-RSH-CAM on three of the defect's structures and on the perfect cell, with the atoms held. Those are the states that were stable in r²SCAN or might become so, and the hybrid hasn't tested any other charge. The valence-band top is the perfect cell's highest level, moved by r²SCAN's step from its k-point to the true top, and the gap of 8.1 eV is DD-RSH-CAM's by our DFT code. The 4f electrons of Tm are held in the core, so any band edge, level or trapping that they would bring is left out. DD-RSH-CAM's share of exact exchange falls from 100% at short range to 28% at long range, which is the inverse of the crystal's electronic permittivity, and is half way between at 0.3 Å.", "As the Fermi level rises through the gap, the defect's charge goes from +1 to 0, then −1. (+1/0) lies 6.71 eV above the valence-band top and 1.37 eV below the conduction-band bottom. (0/−1) lies 6.85 eV above the valence-band top and 1.23 eV below the conduction-band bottom.", "Counting from the valence-band top, the study from r²SCAN's energies, in HSE06's gap of 6.5 eV, has (+1/0) at 5.58 eV; (0/−1) at 5.74 eV. That puts (+1/0) 0.95 eV and (0/−1) 0.79 eV below HSE06's conduction-band bottom.", "At a charge of +1, it has 4 Tm at 2.61 to 2.70 Å, 5 O at 2.82 to 3.18 Å and 2 Cl at 3.09 to 3.15 Å, where O had 4 Tm at 2.18 to 2.27 Å, 5 O at 2.74 to 3.24 Å and 1 Cl at 3.27 Å, and lies 0.4 Å off the site, and one Tm atom has moved 0.8 Å away from the defect's site. At a charge of 0, with one unpaired electron and 67% of the atoms' spin on five Tm, it has 4 Tm at 2.58 to 2.68 Å, 2 O at 2.81 to 3.06 Å and 1 Cl at 3.09 Å, where O had 4 Tm at 2.18 to 2.27 Å, 2 O at 2.74 to 2.83 Å and 1 Cl at 3.27 Å, and lies 0.5 Å off the site, and one Tm atom has moved 0.9 Å away from the defect's site. At a charge of −1, it has 4 Tm at 2.59 to 2.69 Å, 2 O at 2.81 to 3.09 Å and 1 Cl at 3.11 Å, where O had 4 Tm at 2.18 to 2.27 Å, 2 O at 2.74 to 2.83 Å and 1 Cl at 3.27 Å, and lies 0.5 Å off the site, and one Tm atom has moved 0.9 Å away from the defect's site.", "The charge 0 is stable by only 0.07 eV, which is within this method's error, so it may not be stable at all. In the study in r²SCAN, the last electron at a charge of −1 is bound hardly more deeply, if at all, than one that traps itself in the perfect crystal, which gains perhaps 0.82 eV with its self-interaction avoided. So it may belong or pass to the host, and that charge may not be stable. In our tests on nine oxides of Zn, Cd or main-group metals, DD-RSH-CAM's gap was always wider than the measured one, by 0.7 eV on average. So this gap may be too wide, and levels may lie nearer one edge or both than is given."], "on_the_method": {"known_error": "This sort of defect wasn't checked systematically, but donors' levels deeper than 0.1 eV were 0.4 eV from measured ones on average, and anion vacancies' 0.2 eV."}}, "run_times": {"this_property": ["Our DFT code, r²SCAN DFPT permittivity and Born charges with their ground state (52 atoms, 18 k-points, 32-point k-mesh for the field's response in a reduced basis): 8.1 min on 16 vCPUs (Intel Xeon).", "Our DFT code, RPA@r²SCAN dielectric matrix at one q-point with its ground state (52 atoms, 1 k-point, 2,888 empty bands, 100 eV screening cutoff): 84 s on 16 vCPUs (AMD EPYC).", "Our DFT code, DD-RSH-CAM single point (52 atoms, 12 k-points): 6.3 min on 32 vCPUs (Intel Xeon).", "Our DFT code, DD-RSH-CAM's screened stand-in single point with band energies (52 atoms, 12 k-points, bands at 1 k-point): 5.9 min on 32 vCPUs (Intel Xeon).", "Our DFT code, r²SCAN single point (52 atoms, 18 k-points): 16 s on 16 vCPUs (AMD EPYC).", "Our DFT code, HSE06 single point with band energies (52 atoms, 12 k-points, bands at 1 k-point): 3.5 min on 32 vCPUs (AMD EPYC).", "Our DFT code, r²SCAN single point with band energies (52 atoms, 30 k-points, bands at 4 k-points): 17 s on 16 vCPUs (AMD EPYC).", "Our DFT code, r²SCAN DFPT Γ-point phonons, permittivity and Born charges with their ground state (52 atoms, 18 k-points, 32-point k-mesh for the field's response in a reduced basis): 62 min on 16 vCPUs (AMD EPYC).", "pydefect, finite-size charge corrections, 14 runs: 2 to 3 s each on 4 vCPUs (AMD EPYC), summing to 30 s.", "Its runs, timed or not, include those on the perfect crystal, and the semilocal search for the defect's structures."]}}